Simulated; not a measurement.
{"formula": "Ag15In4Sn", "space_group": "P4/mmm", "property": "relaxed structure and formation energy", "method": {"name": "r²SCAN", "program": "dft", "known_error": "On alloys and other crystals with few anions or none in our tests, it missed measured formation enthalpies by 0.05 eV per atom and volumes by 1.5% on average. Its competing phases and elements may have used any of our builds. Put on one zero, their energies agreed within 0.13 meV per atom in nine of ten, but about one magnetic run in fifty ended in another state."}, "notes": ["A learned potential took the relaxation's first steps, and DFT finished it. No distortion of lower symmetry was looked for, except any that an order of spins or orbitals brings, so the crystal may be unstable against one.", "The values with spin–orbit coupling rest on a further run, with no atom moved. All the others leave it out.", "The hull is built from a list of measured and predicted phases of these elements, in the same method. Most of those were relaxed by a learned potential and then loosely by DFT, which in a few left the potential's cell as it was.", "In our tests the cohesive energies of 22 transition metals missed by 0.4 eV per atom on average, and a compound carries its elements' errors in proportion.", "The states at the Fermi level are averaged over about 0.1 eV.", "A label such as Ag1 counts that element's sites, in the structure's order.", "The formation energy is relative to fcc Ag, tetragonal In and grey Sn.", "Our list of phases has no other structure of this formula, so none was compared.", "r²SCAN puts grey tin, the reference for Sn, about 0.1 eV per atom too far below white tin, the metal (against the real difference in Mehl et al., arXiv:2010.07168). So a metal's formation energy can be about 0.1 eV too high for each Sn atom, as our fit to measured intermetallics also finds, with a wide scatter. That changes its energy above the hull only where elemental Sn is a competing phase."], "values": {"formation_energy_eV_per_atom": -0.025, "energy_above_hull_meV_per_atom": 20, "cohesive_energy_eV_per_atom": 2.82, "band_gap_eV": 0.0, "states_at_fermi_level_per_eV_per_atom": 0.27, "unenhanced_sommerfeld_coefficient_mJ_per_K2_per_mol_of_atoms": 0.63, "density_g_per_cm3": 9.88, "volume_Å3_per_atom": 18.45, "magnetic_order": "none", "formation_energy_with_spin_orbit_eV_per_atom": -0.025, "band_gap_with_spin_orbit_eV": 0.0, "states_at_fermi_level_with_spin_orbit_per_eV_per_atom": 0.27, "dimensions_of_bonding": 3, "is_polar": false, "nearest_neighbours_Å": {"Ag–In": 2.96, "Ag–Sn": 2.96}, "neighbours": {"Ag1": "4 Sn at 2.96 Å and 8 Ag at 2.99 Å [cuboctahedron]", "Ag2, Ag3, Ag4 and Ag6": "4 In at 2.96 Å and 8 Ag at 2.96 Å [cuboctahedron]", "Ag5": "2 In at 2.96 Å, 8 Ag (6 at 2.96 and 2 at 2.99 Å) and 2 Sn at 2.99 Å [cuboctahedron]", "In1 and In2": "12 Ag at 2.96 Å [cuboctahedron]", "Sn": "12 Ag (4 at 2.96 and 8 at 2.99 Å) [cuboctahedron]"}, "lowest_mixture_of_other_formulas": [{"formula": "Ag3In", "space_group": "Pmmn", "share_of_atoms": 0.5, "formation_energy_eV_per_atom": -0.054, "structure_is_by_analogy": true}, {"formula": "Ag5In", "space_group": "C2/m", "share_of_atoms": 0.45, "formation_energy_eV_per_atom": -0.04, "structure_is_from": "Alexandria"}, {"formula": "Sn", "share_of_atoms": 0.05}], "energy_above_that_mixture_meV_per_atom": 20}, "structure": {"cell": {"a": 4.191, "c": 21.002}, "sites": [["Ag", "1a", 0, 0, 0], ["Ag", "2e", 0, 0.5, 0.5], ["Ag", "2g", 0, 0, 0.2011], ["Ag", "2g", 0, 0, 0.4004], ["Ag", "4i", 0, 0.5, 0.1015], ["Ag", "4i", 0, 0.5, 0.3009], ["In", "2h", 0.5, 0.5, 0.201], ["In", "2h", 0.5, 0.5, 0.4005], ["Sn", "1c", 0.5, 0.5, 0]], "relaxed_in": "r²SCAN", "before_relaxation": {"source": "a calculated one from the Alexandria database", "space_group": "P4/mmm", "cell": {"a": 4.258, "c": 21.064}, "sites": [["Ag", "1a", 0, 0, 0], ["Ag", "2e", 0, 0.5, 0.5], ["Ag", "2g", 0, 0, 0.2016], ["Ag", "2g", 0, 0, 0.4001], ["Ag", "4i", 0, 0.5, 0.1014], ["Ag", "4i", 0, 0.5, 0.3005], ["In", "2h", 0.5, 0.5, 0.2003], ["In", "2h", 0.5, 0.5, 0.4002], ["Sn", "1c", 0.5, 0.5, 0]]}}, "notes_on_the_results": {"notes": ["The relaxed crystal is itself among the listed phases, one from Alexandria.", "No lower state came from starting with parallel spins."]}, "run_times": {"relaxation_and_ground_state": ["The learned potential PET-MAD, first guess at the structure, which DFT may not use (20 atoms): 15 s on 4 vCPUs (AMD EPYC).", "r²SCAN single point, 2 runs (20 atoms): 21 s (98 k-points, light settings) and 30 s (32 k-points, spin-polarised) on 4 vCPUs (Intel Xeon).", "r²SCAN single point, 3 runs (20 atoms): from 8 s (98 k-points, spin-polarised, light settings) to 36 s (576 k-points) on 16 vCPUs, summing to 74 s.", "r²SCAN relaxation, 2 runs (20 atoms, 6 steps): 17 s (98 k-points) and 88 s (576 k-points) on 16 vCPUs (Intel Xeon).", "r²SCAN single point with band energies (20 atoms, 128 k-points, bands at 77 k-points): 20 s on 16 vCPUs (Intel Xeon).", "r²SCAN single point with density of states (20 atoms, 50 k-points, 400-point k-mesh for the density of states): 24 s on 16 vCPUs (Intel Xeon).", "r²SCAN+SOC single point with density of states (20 atoms, 50 k-points, 400-point k-mesh for the density of states): 75 s on 16 vCPUs (Intel Xeon).", "Together these used 84 vCPU-minutes."]}}